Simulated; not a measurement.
{"formula": "Sc3WC3", "space_group": "Cmcm", "property": "Bader charges", "method": {"name": "r²SCAN, with Bader's analysis of the density", "program": "our DFT code", "known_error": "In our tests on over 100 crystals, our DFT code's and VASP's mean charges of an element differed by 0.01 e in the median, and by about 0.3 e at most, in perchlorates, where our DFT code's match a calculation with all the electrons."}, "notes": ["Sites are numbered by element in the order of the structure's list, and are given only where an element's atoms differ by 0.05 e or more.", "A Bader charge is not an oxidation state: in a salt it's usually smaller, and in an alloy it also counts how the atoms share the space.", "Our own script averages the atoms' charges, and gives any maximum of the density on a bond between two like atoms of a non-metal or metalloid to those atoms.", "Electrons between the atoms, as in an electride, count as an atom's unless the density has a maximum there.", "The values leave out spin–orbit coupling."], "values": {"mean_charges_e": {"Sc": 1.72, "W": 0.67, "C": -1.95}, "charges_of_unlike_sites_e": {"C1": -1.91, "C2": -1.97}, "mean_basin_volumes_Å3": {"Sc": 10.1, "W": 21.2, "C": 15.8}}, "structure": {"cell": {"a": 8.589, "b": 9.673, "c": 4.752}, "sites": [["Sc", "4c", 0, 0.1114, 0.25], ["Sc", "8g", 0.229, 0.3817, 0.25], ["W", "4c", 0, 0.6767, 0.25], ["C", "4c", 0, 0.8751, 0.25], ["C", "8g", 0.2229, 0.6202, 0.25]], "relaxed_in": "r²SCAN", "starting_structure": "a calculated one from the Alexandria database"}, "ground_state": {"method": "r²SCAN", "program": "our DFT code", "energy_above_hull_meV_per_atom": 52, "magnetic_order": "none"}, "run_times": {"this_property": ["Our DFT code, r²SCAN single point with Bader charges (14 atoms, 432 k-points): 13 s on 16 vCPUs (AMD EPYC)."]}}